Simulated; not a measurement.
{"what": "Modifying a surface, as before an etch: OH replaced by Cl, on β-Si₃N₄(0001) with 6.0 OH and 6.0 NH per nm²", "coverage": "1 exchange in the cell, which is 0.7 per nm², or 1/3 for each (1×1) cell of the unreconstructed face", "series": "The coverage changes, through 1, 3, 6 and 9 in the cell.", "method": "Plane-wave PAW DFT in our DFT code, with a smooth cutoff centred on 570 eV, a Γ-centred 2×2 mesh, a dipole correction, and Gaussian smearing of 0.02 eV, extrapolated to zero. Slabs and gases were relaxed in r²SCAN+rVV10. RPBE, rev-vdW-DF2 and HSE06 are single points on the r²SCAN+rVV10 structures and lattice, and of those only rev-vdW-DF2 has dispersion. The cell keeps the untreated lattice, so a modified layer can be strained. Energies have no zero-point, thermal or spin–orbit terms, and none is a barrier. Each slab's energy had a search for lower electronic states, spin-polarised ones included (a lighter one in HSE06). Each gas is the lowest of a few shapes, in each functional's own lowest spin, which needn't be the measured ground state.", "starting_surface": "H₃₆N₆₀O₉Si₄₅, over 149.9 Å². The slab was cut from the bulk crystal, with five atomic planes. Its lowest layers are held at the bulk's places, and their cut bonds are capped with H. Its top was annealed with the learned potential PET-MAD-S 1.6, and r²SCAN+rVV10 then chose among several forms. The crystal's own narrow channels run straight through the slab, to its held back. Its lowest empty level lies at its back.", "search": "Basin hopping with short anneals, on the learned potentials PET-MAD-XS and PET-MAD-S (1.6), which have no spin, tried 4,244 structures, with the added atoms on the surface, in its bonds and beneath it. The lowest structures with other added elements were also tried here, first on a learned potential. The surface's own atoms could move, but none was added or lost beyond the exchange, which fixes only the net composition. A structure didn't count if a molecule had come off (but for a hydride that hydrogen bonds hold), if two like added atoms had bonded, if one lay among the held atoms, or if it stood over 6 Å above the starting top. DFT calculated 16 of them and relaxed 14, with PET-MAD-S choosing the optimiser's steps. The lowest in this cell needn't be the real surface's form, nor one that it can reach.", "known_errors": "This surface's values haven't been checked against measurements. On elemental metals, r²SCAN+rVV10 overbound 14 measured adatoms by a mean 12% of their bonds (0.41 eV), and RPBE erred by 5%. Against nine measured enthalpies of reactions among main-group gases, the bare electronic energies were off by a mean 2% (0.16 eV) in r²SCAN+rVV10, 8% in RPBE, 5% in rev-vdW-DF2 and 2% in HSE06. Against four of tungsten's fluorides, which also lack spin–orbit coupling, r²SCAN+rVV10 overbound by a mean 7% (0.9 eV). Removal energies haven't been checked against measurements, and aren't etch rates. They can jump by several eV between coverages, with how well the hole heals. Of about 1,600 whose remaining atoms another calculation also reached, a fifth were over 10% lower with the rest in its lowest known form. RPBE's removal energies can be far below the others'. In one test each on Si, TiN and HfO₂, relaxing the slabs in RPBE at its own volume raised them by 1, 5 and 19% (up to 0.65 eV), which closed under a fifth of that difference. A second search, twice as hard and from another seed, ended over 0.05 eV a cell above or below the first in 3 of 78 plain overlayers, and in 33 of 76 rebuilt layers. Those 33 differed by a median 3% of the mean reaction energy (0.04 eV), and four by over 10%. On the same structures and one k-point, VASP differed from our DFT code by a mean 0.7% in both 173 reaction energies (0.01 eV) and 100 removal energies (0.03 eV).", "lowest_structure_in_r²SCAN+rVV10": "The added atoms lie on the surface, and break none of its back bonds.", "reaction_energies_eV (negative is downhill)": [{"reaction": "OH(surface) + HCl(g) → Cl(surface) + H₂O(g)", "mean_from_the_starting_surface": {"r²SCAN+rVV10": 0.31, "RPBE": 0.29, "rev-vdW-DF2": 0.29, "HSE06": 0.32}, "methods_on_its_sign": "they agree"}, {"reaction": "OH(surface) + 1/2 Cl₂(g) → Cl(surface) + 1/2 O₂(g) + 1/2 H₂(g)", "mean_from_the_starting_surface": {"r²SCAN+rVV10": 1.84, "RPBE": 1.74, "rev-vdW-DF2": 1.85, "HSE06": 1.96}, "methods_on_its_sign": "they agree"}], "the_modified_layer": {"about": "All in r²SCAN+rVV10, as means over each group. For the surface's own atoms, two numbers are the values before and after the modification. Bonds are judged by distance. A back bond joins two of the starting surface's atoms, other than H and terminal groups, and counts as broken once it's 25% longer or another atom has gone into it. ICOHP (more negative for a stronger covalent bond, and not a bond energy) and the bond order ICOBI come from our DFT code's own, still provisional projection, and compare only between bonds of the same elements. Bader's charges are left out where their basins are in doubt. Löwdin's depend on the projection, and show only trends.", "added_atoms": [{"atoms": "1 Cl, bonded to 1 Si", "height_over_those_Å": 1.78, "Bader_charge_e": -0.79, "Löwdin_charge_e": -0.25, "Cl–Si": {"length_Å": 2.074, "ICOHP_eV": -7.38, "ICOBI": 0.83}}], "lowest_and_highest_added_atom_over_the_starting_top_Å": [0.47, 0.47], "mean_distance_to_the_nearest_like_added_atom_Å": {"Cl": 13.16}, "the_surface's_atoms": [{"atoms": "1 Si, bonded to 1 Cl of the added atoms", "rise_Å": -0.01, "Bader_charge_e": [3.25, 3.18], "change_of_Löwdin_charge_e": -0.17, "back_bonds_an_atom": {"before": 3.0, "kept": 3.0}, "kept_back_bonds": {"to": "N", "length_Å": [1.724, 1.714], "ICOHP_eV": [-8.18, -8.2], "ICOBI": [0.781, 0.811]}}], "broken_back_bonds_in_the_cell": 0}, "levels_eV": {"about": "The edges are the highest filled and lowest empty levels on the mesh, from the vacuum over the top face. The whole slab's are often states of its untreated back, so the upper half's take only levels with a third or more of their weight above about the starting slab's middle, and can jump by 1 eV or more as a level crosses that share. They are a thin slab's, which may be surface states, and aren't the bulk's ionisation energy or electron affinity.", "edges": {"r²SCAN+rVV10": {"before": {"whole_slab": [-6.61, -1.92], "upper_half": [-6.83, -1.44]}, "after": {"whole_slab": [-6.56, -1.87], "upper_half": [-6.74, -1.39]}}, "HSE06": {"before": {"whole_slab": [-7.24, -2.17], "upper_half": [-7.47, -1.27]}, "after": {"whole_slab": [-7.19, -2.12], "upper_half": [-7.38, -1.23]}}}, "rise_of_the_vacuum_level_over_the_held_atoms'_potential": {"r²SCAN+rVV10": -0.05, "RPBE": -0.04, "rev-vdW-DF2": -0.05, "HSE06": -0.05}}, "other_structures": {"others_that_r²SCAN+rVV10_relaxed_to_within_0.01_to_0.2_eV_a_cell": 7, "some_with_other_sites_or_bonds (which needn't be the next lowest)": [{"r²SCAN+rVV10_energy_above_this_one_eV_a_cell": 1.15, "added_atoms": "1 Cl bonded to 1 Si. Broken bonds of the surface's own: 1. New ones: 1."}]}, "structure": {"about": "Relaxed in r²SCAN+rVV10, in Cartesian Å, and without its 81 deepest atoms.", "cell": [[13.158, 0.0, 0.0], [-6.579, 11.395, 0.0], [0.0, 0.0, 28.0]], "added": ["Cl -2.16 8.70 10.79"], "others": ["O 6.77 1.33 10.34", "O 2.06 1.40 10.33", "O 0.18 5.11 10.33", "O 4.34 4.89 10.32", "O 2.08 9.00 10.32", "O 6.76 8.90 10.32", "O 10.94 1.09 10.32", "O 8.64 5.19 10.32", "H 1.80 0.47 10.31", "H 1.83 8.07 10.30", "H -0.52 5.78 10.30", "H 6.05 1.98 10.28", "H 5.26 5.19 10.27", "H 8.46 4.23 10.26", "H 6.03 9.54 10.26", "H 11.86 1.40 10.25", "H -0.54 10.45 9.74", "H -3.69 10.32 9.67", "H 4.13 1.82 9.65", "H 2.93 6.47 9.64", "H -2.46 5.61 9.64", "H 6.10 6.92 9.64", "H 4.11 9.42 9.63", "H -0.47 3.13 9.63", "H 9.53 2.64 9.63", "N 8.79 0.00 9.14", "N 2.19 3.80 9.14", "N 8.76 7.59 9.12", "Si 7.73 1.35 9.02", "Si 10.48 0.22 9.02", "Si 3.89 4.02 9.02", "Si 1.15 5.16 9.02", "Si 1.54 2.22 9.01", "Si 8.11 6.00 9.01", "Si 1.55 9.82 9.01", "Si 7.72 8.95 9.01", "Si -2.70 7.79 9.01", "N 4.58 10.04 8.97", "N 6.41 6.21 8.97", "N 4.57 2.45 8.97", "N -2.01 6.23 8.97", "N 8.76 2.73 8.97", "N -0.16 2.42 8.97", "N 2.17 6.53 8.96", "N -4.42 10.33 8.96", "N -0.13 10.01 8.93", "N -2.20 11.39 7.66", "N 4.39 7.59 7.66", "N 10.97 3.80 7.66", "N -2.17 8.60 7.57", "Si -1.15 10.01 7.57", "Si 5.08 1.58 7.57", "Si 9.24 3.60 7.56", "Si 5.41 6.20 7.56", "Si 2.67 7.41 7.56", "Si 5.07 9.18 7.56", "Si -1.16 2.40 7.56", "Si -3.92 11.20 7.56", "Si -1.50 5.38 7.56", "N 6.80 1.43 7.55", "N 0.22 5.22 7.55", "N 4.42 4.79 7.55", "N 1.94 1.38 7.55", "N 11.00 0.99 7.55", "N 8.52 5.17 7.55", "N 6.80 9.02 7.54", "N 1.97 8.98 7.54"]}, "run_times": ["r²SCAN+rVV10 relaxation of the starting surface in our DFT code, with other functionals' single points (150 atoms): 835 s on 16 vCPUs (AMD EPYC).", "r²SCAN+rVV10 relaxations of a gas in our DFT code, with other functionals' single points, 5 runs (2 to 3 atoms): 29 to 800 s each on 8 vCPUs (AMD EPYC).", "relaxations with the treatment undone, on the learned potential PET-MAD-S (1.6): 431 s on 16 vCPUs (Intel Xeon).", "HSE06 single points in our DFT code, from r²SCAN+rVV10's states, 2 runs (149 to 150 atoms): 35 to 47 s each on one H100.", "basin hopping on the learned potentials PET-MAD-XS and PET-MAD-S (1.6), 2 runs (149 atoms): 1,855 to 2,606 s each on 16 vCPUs (AMD EPYC, Intel Xeon).", "r²SCAN+rVV10 relaxations of a coverage's candidates in our DFT code, with other functionals' single points (149 atoms): 4,232 s on 16 vCPUs (Intel Xeon).", "relaxations with a learned potential, and not DFT (149 atoms): 1 s on one shared H100.", "a look for atoms to remove, on the learned potential PET-MAD-S (1.6): 2 s on 16 vCPUs (AMD EPYC)."]}